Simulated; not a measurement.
{"formula": "C26H18N8O6", "space_group": "P-1", "property": "electric field gradients and quadrupole couplings", "method": {"name": "r²SCAN+rVV10", "program": "dft", "known_error": "In our tests on 74 crystals, 83 quadrupole couplings of various elements lay typically 10% from the measured ones, and within 25% four times in five, though small ones can be far off."}, "notes": ["The gradients are for atoms at rest. Vzz is the tensor's principal value of largest size. A coupling is the size of eQVzz/h, for the isotope's tabulated quadrupole moment Q (Stone, IAEA, INDC(NDS)-0833, 2021). A site's number counts its element's sites in the structure's order.", "Our tests had no ²H, and no ¹⁴N in a molecule. Where water or a CH₃, NH₃ or NH₄ group turns, a measured coupling is an average, and can be far smaller."], "caution": "Some of these results are doubtful; see the notes after them.", "structure": {"cell": {"a": 6.777, "b": 8.982, "c": 9.957, "alpha": 77.45, "beta": 81.47, "gamma": 68.58}, "sites": [["C", "2i", 0.0396, 0.2197, 0.1909], ["C", "2i", -0.0037, 0.7137, 0.9459], ["C", "2i", 0.0638, 0.2588, 0.8066], ["C", "2i", 0.0998, 0.1907, 0.953], ["C", "2i", 0.1723, 0.0585, 0.2217], ["C", "2i", 0.1777, 0.1488, 0.6997], ["C", "2i", 0.2295, 0.029, -0.0059], ["C", "2i", 0.3108, 0.9806, 0.7507], ["C", "2i", 0.3313, 0.9211, 0.8925], ["C", "2i", 0.416, 0.8744, 0.6585], ["C", "2i", 0.4368, 0.4678, 0.5582], ["C", "2i", 0.4637, 0.3333, 0.1475], ["C", "2i", 0.4649, 0.2839, 0.2903], ["H", "2i", 0.034, 0.7105, 0.7276], ["H", "2i", 0.0989, 0.5891, 0.9759], ["H", "2i", 0.206, 0.0005, 0.3276], ["H", "2i", 0.1336, 0.4794, 0.6253], ["H", "2i", 0.1571, 0.6201, 0.4824], ["H", "2i", 0.3795, 0.4592, 0.1051], ["H", "2i", 0.4025, 0.9176, 0.5487], ["H", "2i", 0.3734, 0.3694, 0.3569], ["H", "2i", 0.5272, 0.2192, 0.8186], ["O", "2i", 0.0543, 0.6031, 0.2316], ["O", "2i", 0.1485, 0.2009, 0.5778], ["O", "2i", 0.4192, 0.305, 0.7593], ["N", "2i", 0.2233, 0.5416, 0.5666], ["N", "2i", 0.2649, 0.9653, 0.1267], ["N", "2i", 0.4393, 0.766, 0.9423], ["N", "2i", 0.4521, 0.6525, 0.3543]], "relaxed_in": "r²SCAN+rVV10", "starting_structure": "a measured one from the Crystallography Open Database"}, "values": {"sites": {"C1": {"Vzz_1e21_V_per_m2": 3.39, "asymmetry": 0.15}, "C2": {"Vzz_1e21_V_per_m2": 4.11, "asymmetry": 0.11}, "C3": {"Vzz_1e21_V_per_m2": 4.65, "asymmetry": 0.12}, "C4": {"Vzz_1e21_V_per_m2": 2.27, "asymmetry": 0.32}, "C5": {"Vzz_1e21_V_per_m2": 3.56, "asymmetry": 0.59}, "C6": {"Vzz_1e21_V_per_m2": 4.6, "asymmetry": 0.13}, "C7": {"Vzz_1e21_V_per_m2": 2.79, "asymmetry": 0.55}, "C8": {"Vzz_1e21_V_per_m2": 2.25, "asymmetry": 0.36}, "C9": {"Vzz_1e21_V_per_m2": 2.7, "asymmetry": 0.38}, "C10": {"Vzz_1e21_V_per_m2": 4.02, "asymmetry": 0.13}, "C11": {"Vzz_1e21_V_per_m2": 1.79, "asymmetry": 0.94}, "C12": {"Vzz_1e21_V_per_m2": 3.78, "asymmetry": 0.53}, "C13": {"Vzz_1e21_V_per_m2": 3.47, "asymmetry": 0.07}, "H1": {"Vzz_1e21_V_per_m2": 2.73, "asymmetry": 0.06, "isotope": "2H", "quadrupole_coupling_size_MHz": 0.189, "highest_NQR_line_MHz": 0.144}, "H2": {"Vzz_1e21_V_per_m2": 2.84, "asymmetry": 0.01, "isotope": "2H", "quadrupole_coupling_size_MHz": 0.196, "highest_NQR_line_MHz": 0.148}, "H3": {"Vzz_1e21_V_per_m2": 2.78, "asymmetry": 0.05, "isotope": "2H", "quadrupole_coupling_size_MHz": 0.192, "highest_NQR_line_MHz": 0.146}, "H4": {"Vzz_1e21_V_per_m2": 3.48, "asymmetry": 0.17, "isotope": "2H", "quadrupole_coupling_size_MHz": 0.24, "highest_NQR_line_MHz": 0.19}, "H5": {"Vzz_1e21_V_per_m2": 3.48, "asymmetry": 0.15, "isotope": "2H", "quadrupole_coupling_size_MHz": 0.241, "highest_NQR_line_MHz": 0.189}, "H6": {"Vzz_1e21_V_per_m2": 2.78, "asymmetry": 0.05, "isotope": "2H", "quadrupole_coupling_size_MHz": 0.192, "highest_NQR_line_MHz": 0.147}, "H7": {"Vzz_1e21_V_per_m2": 2.87, "asymmetry": 0.01, "isotope": "2H", "quadrupole_coupling_size_MHz": 0.198, "highest_NQR_line_MHz": 0.149}, "H8": {"Vzz_1e21_V_per_m2": 2.89, "asymmetry": 0.04, "isotope": "2H", "quadrupole_coupling_size_MHz": 0.2, "highest_NQR_line_MHz": 0.152}, "H9": {"Vzz_1e21_V_per_m2": 2.69, "asymmetry": 0.22, "isotope": "2H", "quadrupole_coupling_size_MHz": 0.186, "highest_NQR_line_MHz": 0.15}, "O1": {"Vzz_1e21_V_per_m2": -17.4, "asymmetry": 0.29, "isotope": "17O", "quadrupole_coupling_size_MHz": 10.8, "highest_NQR_line_MHz": 3.18}, "O2": {"Vzz_1e21_V_per_m2": -17.7, "asymmetry": 0.31, "isotope": "17O", "quadrupole_coupling_size_MHz": 11.0, "highest_NQR_line_MHz": 3.24}, "O3": {"Vzz_1e21_V_per_m2": 19.0, "asymmetry": 0.61, "isotope": "17O", "quadrupole_coupling_size_MHz": 11.7, "highest_NQR_line_MHz": 3.31}, "N1": {"Vzz_1e21_V_per_m2": -7.75, "asymmetry": 0.37, "Vzz_axis": "at 79° to the line to its nearest atom, an H", "isotope": "14N", "quadrupole_coupling_size_MHz": 3.83, "highest_NQR_line_MHz": 3.23}, "N2": {"Vzz_1e21_V_per_m2": -9.1, "asymmetry": 0.23, "Vzz_axis": "at 58° to its shortest bond (to C)", "isotope": "14N", "quadrupole_coupling_size_MHz": 4.5, "highest_NQR_line_MHz": 3.63}, "N3": {"Vzz_1e21_V_per_m2": -10.2, "asymmetry": 0.3, "Vzz_axis": "at 57° to its shortest bond (to C)", "isotope": "14N", "quadrupole_coupling_size_MHz": 5.03, "highest_NQR_line_MHz": 4.16}, "N4": {"Vzz_1e21_V_per_m2": 10.7, "asymmetry": 0.65, "Vzz_axis": "at 55° to its shortest bond (to C)", "isotope": "14N", "quadrupole_coupling_size_MHz": 5.29, "highest_NQR_line_MHz": 4.83}}}, "ground_state": {"method": "r²SCAN+rVV10", "program": "dft", "energy_above_hull_meV_per_atom": 308, "magnetic_order": "none"}, "notes_on_the_results": {"notes": ["By Löwdin's projections, N2's p orbital along the axis of Vzz holds 1.57 electrons, and the two across it 1.16 each on average; N3's p orbital along the axis of Vzz holds 1.62 electrons, and the two across it 1.13 each on average; N4's p orbital along the axis of Vzz holds 0.89 electrons, and the two across it 1.41 each on average. These counts move charge from anions to cations, so they compare only between sites with like neighbours, and to about 0.03 electron. In our tests such counts followed large changes of a gradient, but not always those of about 10%.", "Where the asymmetry is near 1, Vzz's sign and axis say little.", "The remaining notes are on the crystal's structure and ground state.", "Its volume ends 6% smaller than in the measured structure from which it began. The calculation leaves out thermal and zero-point expansion.", "In our tests on crystals of molecules, so narrow a gap in r²SCAN+rVV10 was typically 25 to 40% narrower than HSE06's, which may itself be too narrow."]}, "run_times": {"this_property": ["r²SCAN+rVV10 single point with electric field gradients (58 atoms, 80 k-points): 22 s on 16 vCPUs (AMD EPYC).", "r²SCAN+rVV10 single point (58 atoms, 80 k-points): 54 s on 16 vCPUs (Intel Xeon).", "Together these used 20 vCPU-minutes."]}}